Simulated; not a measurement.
{"formula": "CsRbNbCl6", "space_group": "P-31c", "property": "a calculation that gave no result", "of": {"calculation": "magnetocrystalline anisotropy", "settings": {"functional": "r2SCAN", "self-consistent": false}}, "method": {"name": "magnetocrystalline anisotropy, for the crystal as relaxed in r²SCAN+rVV10", "program": "dft"}, "notes": ["The remaining notes are on the crystal's structure and ground state.", "Without a U, the gap in r²SCAN+rVV10 of a compound with moments on an open d shell can be several times too narrow.", "r²SCAN+rVV10 can choose the wrong magnetic order, or give one to a crystal that really has none."], "caution": "The crystal's structure or ground state is in some doubt; see the notes after the results.", "structure": {"cell": {"a": 7.922, "c": 11.498}, "sites": [["Cs", "2b", 0, 0, 0], ["Rb", "2c", "1/3", "2/3", 0.25], ["Nb", "2d", "2/3", "1/3", 0.25], ["Cl", "12i", 0.0806, 0.42, 0.628]], "relaxed_in": "r²SCAN+rVV10", "starting_structure": "a calculated one from the Alexandria database"}, "ground_state": {"method": "r²SCAN+rVV10", "program": "dft", "energy_above_hull_meV_per_atom": 104, "magnetic_order": "ferromagnetic", "kind_of_order_is_decided_in_this_method": false}, "notes_on_the_results": {"notes": ["The anisotropy is not settled, since second variation couldn't be solved, and self-consistent runs alone aren't made for an order of so low a symmetry. The finest k-mesh has 24 points, with a smearing of 0.05 eV.", "The remaining notes are on the crystal's structure and ground state.", "The magnetic order is undecided, since the lowest states are too close to rank with confidence. The spins lie 7.3 Å or more apart and hardly couple, so they would be paramagnetic at all but the lowest temperatures.", "A distortion to a lower symmetry strains the crystal by up to 0.4% and shifts atoms by up to 0.05 Å, which is averaged out in the structure that is given."]}, "run_times": {"this_calculation": ["r²SCAN single point with force-theorem magnetic anisotropy, stopped by an error (18 atoms, 24 k-points, spin-polarised): 69 s on 16 vCPUs (Intel Xeon).", "r²SCAN single point (18 atoms, 24 k-points, spin-polarised): 29 s on 16 vCPUs (Intel Xeon).", "pymatgen, Ewald sums of magnetic dipoles: 1 s on 4 vCPUs (AMD EPYC).", "Together these used 26 vCPU-minutes."]}}